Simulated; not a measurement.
{"formula": "C26H32Cd2N6O12", "space_group": "P-1", "property": "effective masses", "method": {"name": "r²SCAN+rVV10 without spin–orbit coupling or phonons, as the bare bands' conductivity masses, averaged over each edge's carriers at 300 K", "program": "The DFT code and BoltzTraP2 26.3.1"}, "notes": ["A carrier's mass is the harmonic mean over directions.", "The distance to the next band is the least at one k-point, among the states within 0.1 eV of the edge.", "A density-of-states mass gives the effective density of states at 300 K, and can lie under the conductivity mass where a band isn't parabolic.", "Values are capped at 50 mₑ. A heavier mass is only rough, and the interpolation's noise can make it far too light.", "Coordinates of k are in the reciprocal axes of the conventional cell.", "The remaining notes are on the crystal's structure and ground state.", "The gap in r²SCAN+rVV10 is typically 20 to 30% too narrow, by our tests."], "caution": "Some of these results are doubtful; see the notes after them.", "values": {"electron_mass_mₑ": 11, "electron_masses_by_direction_mₑ": {"at 18° from [01−1]": 8.5, "at 8° from a": 9.7, "at 24° from the normal to the ac plane": 18}, "electron_mass_within_layers_mₑ": 11, "electron_density_of_states_mass_mₑ": 8.1, "effective_density_of_conduction_states_at_300_K_per_cm3": 5.8e+20, "conduction_bottom_at": "near k = (0.05, −0.22, 0.46)", "distance_to_the_next_conduction_band_eV": 0.01, "hole_mass_mₑ": 26, "hole_masses_by_direction_mₑ": {"at 11° from [101]": 15, "at 26° from the normal to the bc plane": 29, "normal to the ac plane": "over 50"}, "hole_mass_within_layers_mₑ": 25, "hole_density_of_states_mass_mₑ": 11, "effective_density_of_valence_states_at_300_K_per_cm3": 8.8e+20, "valence_top_at": "Γ", "distance_to_the_next_valence_band_eV": 0.05}, "structure": {"cell": {"a": 7.489, "b": 9.696, "c": 10.47, "alpha": 88.15, "beta": 78.93, "gamma": 72.41}, "sites": [["N", "2i", -0.004, 0.2465, 0.34], ["N", "2i", 0.0478, 0.7251, 0.8593], ["N", "2i", 0.0893, 0.1461, 0.1392], ["H", "2i", 0.015, 0.5423, 0.1373], ["H", "2i", 0.0817, 0.7541, 0.0458], ["H", "2i", 0.17, 0.3685, 0.9449], ["H", "2i", 0.2109, 0.5629, 0.715], ["H", "2i", 0.209, 0.0393, 0.295], ["H", "2i", 0.2401, 0.8908, 0.4545], ["H", "2i", 0.2522, 0.6021, 0.9578], ["H", "2i", 0.2373, 0.0191, 0.9179], ["H", "2i", 0.2755, 0.8718, 0.1159], ["H", "2i", 0.3662, 0.7572, 0.3602], ["H", "2i", 0.3559, 0.3729, 0.6026], ["H", "2i", 0.3295, 0.2836, 0.7227], ["H", "2i", 0.3551, 0.4029, 0.1074], ["H", "2i", 0.4478, 0.6993, 0.1054], ["H", "2i", 0.5183, 0.8577, 0.0989], ["H", "2i", 0.5066, 0.8115, 0.5453], ["Cd", "2i", 0.003, 0.2822, 0.5537], ["C", "2i", 0.0188, 0.4317, 0.9594], ["C", "2i", 0.1026, 0.6659, 0.7396], ["C", "2i", 0.101, 0.6636, 0.9803], ["C", "2i", 0.111, 0.1327, 0.2612], ["C", "2i", 0.2428, 0.0541, 0.6611], ["C", "2i", 0.2645, 0.4339, 0.3646], ["C", "2i", 0.3373, 0.9273, 0.8604], ["C", "2i", 0.3582, 0.9275, 0.725], ["C", "2i", 0.4097, 0.3088, 0.2883], ["C", "2i", 0.4185, 0.8089, 0.0685], ["C", "2i", 0.4401, 0.8092, 0.9232], ["C", "2i", 0.4359, 0.3086, 0.1528], ["C", "2i", 0.4863, 0.8096, 0.6504], ["O", "2i", 0.1652, 0.1733, 0.7243], ["O", "2i", 0.1904, 0.5436, 0.3039], ["O", "2i", 0.224, 0.0408, 0.5448], ["O", "2i", 0.2167, 0.4251, 0.4877], ["O", "2i", 0.2353, 0.8228, 0.3885], ["O", "2i", 0.4048, 0.346, 0.6835]], "relaxed_in": "r²SCAN+rVV10", "starting_structure": "a measured one from the Crystallography Open Database"}, "ground_state": {"method": "r²SCAN+rVV10", "program": "dft", "energy_above_hull_meV_per_atom": 146, "magnetic_order": "none"}, "notes_on_the_results": {"notes": ["Holes, whose edge lies at Γ: 15.1 mₑ at 11° from [101], 28.9 at 26° from the normal to the bc plane and 75 normal to the ac plane, with a harmonic mean of 26.3. Within the layers the mass runs from 15.9 mₑ at 6° from c to 55 at 12° from [1−10], with a harmonic mean of 24.7, or 24.2 with the heavier counted as 50. Their density-of-states mass, with all bands and valleys, is 10.7 mₑ. At the edge's own wavevector, the next band lies 0.16 eV lower. Among the states within 0.1 eV of the edge, that vertical distance falls to about 0.05 eV.", "The remaining notes are on the crystal's structure and ground state.", "Its volume ends 7% smaller than in the measured structure from which it began. The calculation leaves out thermal and zero-point expansion."], "on_the_method": {"known_error": "We have no test on bands as narrow as its electrons' and holes', whose masses depend strongly on the functional, and whose real carriers often hop as small polarons."}}, "run_times": {"this_property": ["r²SCAN+rVV10 single point with band energies, 5 runs (78 atoms, 18 k-points): from 12 s (bands at 1 k-point) to 91 s (bands at 320 k-points) on 16 vCPUs (AMD EPYC), summing to 4.3 min.", "BoltzTraP2, band interpolation and Boltzmann transport (78 atoms, 10 bands, 266 irreducible k-points): 4 s on 4 vCPUs (AMD EPYC).", "Together these used 69 vCPU-minutes."]}}